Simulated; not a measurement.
{"formula": "Rb2BaCr2O8", "space_group": "R-3m", "property": "lattice thermal conductivity", "of": {"temperature_K": 300}, "method": {"name": "harmonic phonons by finite displacements in r²SCAN", "program": "Our DFT code for the forces and phonopy 4.13 for the interpolation, with our own scripts for the force constants and sums", "known_error": "In our tests of r²SCAN, 11 of 136 crystals with a measured structure had an imaginary mode, and in 7 crystals whose lowest mode was at 20i to 73i cm⁻¹, VASP's lay within 9 cm⁻¹ of it."}, "notes": ["Wavevectors q are in the reciprocal axes of the conventional cell.", "The remaining notes are on the crystal's structure and ground state.", "In a chromate or an alkali metal's vanadate, the gap in r²SCAN can be too wide, as four were by 15 to 23% in our tests."], "caution": "Some of these results are doubtful; see the notes after them.", "values": {"conductivity_W_per_m_K": null}, "structure": {"cell": {"a": 5.788, "c": 22.318}, "sites": [["Rb", "6c", 0, 0, 0.2007], ["Ba", "3a", 0, 0, 0], ["Cr", "6c", 0, 0, 0.4027], ["O", "6c", 0, 0, 0.3295], ["O", "18h", 0.1548, 0.8452, 0.5731]], "relaxed_in": "r²SCAN", "starting_structure": "a calculated one from the Materials Cloud three-dimensional crystals database, as copied in the data set Massive Atomic Diversity"}, "ground_state": {"method": "r²SCAN", "program": "our DFT code", "energy_above_hull_meV_per_atom": 0, "magnetic_order": "none"}, "notes_on_the_results": {"notes": ["No conductivity was calculated, since the Boltzmann equation needs every phonon to be real.", "There are imaginary modes at 4 of the 4 wavevectors that were calculated. The lowest calculated mode is 26i cm⁻¹ at q = (0, 0, 3/2). It has 63% of its kinetic energy on Ba and 35% on O, and moves the atoms mostly perpendicular to c. O moves furthest. So the crystal would distort at 0 K, unless zero-point motion prevents it. Heat can make such a structure stable, which harmonic phonons can't show."]}, "run_times": {"this_property": ["Our DFT code, r²SCAN single point (13 atoms, 128 k-points): 15 s on 4 vCPUs (AMD EPYC).", "Our DFT code, r²SCAN single point, 44 runs: from 10 s (13 atoms, 128 k-points) to 35 s (26 atoms, 64 k-points) on 16 vCPUs (AMD EPYC), summing to 14 min.", "Our DFT code, r²SCAN DFPT permittivity and Born charges with their ground state (13 atoms, 49 k-points, further k-points of its own for the field's response): 9 s on 16 vCPUs (AMD EPYC).", "phonopy, phonon spectrum and thermal properties from given force constants (13 atoms): 4 s on 4 vCPUs (AMD EPYC).", "phonopy, phonon density of states from given force constants (13 atoms): 3 s on 4 vCPUs (AMD EPYC).", "Together these used 3.7 vCPU-hours."]}}